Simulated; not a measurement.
{"formula": "TaV2W3", "space_group": "P4/mmm", "property": "orbital make-up of the electronic states", "method": {"name": "r²SCAN, with Löwdin's projections of the states", "program": "our DFT code", "known_error": "In our tests on 61 crystals, our DFT code and VASP agreed within 0.05 eV on a centre and 1 point on a share nine times in ten, but another choice of orbitals often changes a share by 10 to 60% of itself, and typically moves a centre by 0.1 eV, or by 0.3 for an early metal's d and 0.7 for a metal's p."}, "notes": ["Our DFT code projects the states on free atoms' orbitals, made orthogonal by Löwdin's method, and our own script averages over energy, so counts and shares are approximate.", "A shell's centre is the mean energy of the middle 80% of its filled states, over all its element's atoms, and its marks are the means around their 10% and 90% points. Its count includes its share of the bonds, so a formally empty shell has one too.", "Energies are from the Fermi level, and states are counted down to −17 eV. A shell may have gaps between its marks, so its centre is a mean and needn't be a level. Weight in a distant band can pull a mark far out, and the centre too.", "Densities of states are of both spins, and are converged to about 5%, except beside narrow peaks and in dips. Those at the Fermi level are averaged over about 0.1 eV, so beside a steep edge they take in its tail.", "The rest of the states lies in shells that aren't named, such as most elements' outer s, or in no orbital, as between the atoms. Most metals' empty p shells aren't projected on, so their neighbours' counts and shares take in part of that weight.", "These states are calculated without spin–orbit coupling, which would split Ta 5d and W 5d."], "values": {"filled_shells": {"Ta 5d": {"electrons_per_atom": 4.0, "centre_eV": -2.29, "lower_mark_eV": -4.5, "upper_mark_eV": -0.5}, "V 3d": {"electrons_per_atom": 3.9, "centre_eV": -1.56, "lower_mark_eV": -3.7, "upper_mark_eV": -0.4}, "W 5d": {"electrons_per_atom": 5.0, "centre_eV": -2.13, "lower_mark_eV": -4.1, "upper_mark_eV": -0.5}}, "states_at_the_fermi_level_per_eV_per_atom": 0.81, "mean_states_per_eV_per_atom_in_ranges_from_the_fermi_level": {"−1.5 to 0 eV": 1.35, "−0.3 to 0 eV": 1.01, "0 to 0.3 eV": 0.6, "0 to 1.5 eV": 0.46}, "shares_at_the_fermi_level_percent": {"W 5d": 40, "V 3d": 34, "Ta 5d": 11, "the rest": 15}, "states_at_the_fermi_level_per_eV_per_atom_of_its_element": {"Ta 5d": 0.53, "V 3d": 0.83, "W 5d": 0.65}}, "structure": {"cell": {"a": 3.122, "c": 9.381}, "sites": [["Ta", "1a", 0, 0, 0], ["V", "2g", 0, 0, 0.3373], ["W", "1d", 0.5, 0.5, 0.5], ["W", "2h", 0.5, 0.5, 0.1783]], "relaxed_in": "r²SCAN", "starting_structure": "a calculated one from the Alexandria database"}, "ground_state": {"method": "r²SCAN", "program": "our DFT code", "energy_above_hull_meV_per_atom": 67, "magnetic_order": "none"}, "notes_on_the_results": {"notes": ["Within 1.5 eV of the Fermi level the density of states, per eV and atom and averaged over about 0.1 eV, is highest (1.75) at −0.65 eV. It stays above half of that from −2.38 to −0.03 eV, which reaches beyond those 1.5 eV. Within 1.5 eV of the Fermi level it is lowest (0.32) at +0.50 eV."]}, "run_times": {"this_property": ["Our DFT code, r²SCAN single point with density of states (6 atoms, 484 k-points, 3,087-point k-mesh for the density of states): 28 s on 4 vCPUs (AMD EPYC)."]}}